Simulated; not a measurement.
{"formula": "SrAl2O4", "space_group": "P6_122", "property": "relaxed structure and formation energy", "method": {"name": "r²SCAN", "program": "dft", "known_error": "On oxides and halides in our tests, it missed measured formation enthalpies by 0.07 eV per atom and volumes by 1% on average. Its competing phases and elements may have used any of our builds. Put on one zero, their energies agreed within 0.13 meV per atom in nine of ten, but about one magnetic run in fifty ended in another state."}, "notes": ["A learned potential took the relaxation's first steps, and DFT finished it. No distortion of lower symmetry was looked for, except any that an order of spins or orbitals brings, so the crystal may be unstable against one.", "The hull is built from a list of measured and predicted phases of these elements, in the same method. Most of those were relaxed by a learned potential and then loosely by DFT, which in a few left the potential's cell as it was.", "A label such as O1 counts that element's sites, in the structure's order.", "The formation energy is relative to fcc Sr (ferromagnetic in r²SCAN, unlike the real metal; the moments lower that metal by about 8 meV per Sr atom), fcc Al and O₂ molecules.", "The relaxed crystal is itself among the listed phases, one from the Materials Project.", "The gap in r²SCAN is typically 20 to 30% too narrow, by our tests."], "structure": {"cell": {"a": 5.131, "c": 25.206}, "sites": [["Sr", "6b", -0.0018, -0.0036, 0.25], ["Al", "12c", 0.2931, 0.6427, 0.6487], ["O", "6a", 0.6616, 0, 0], ["O", "6b", 0.4201, 0.8402, 0.25], ["O", "12c", 0.0096, 0.3692, 0.1837]], "relaxed_in": "r²SCAN", "before_relaxation": {"source": "a calculated one from the Alexandria database", "space_group": "P6_122", "cell": {"a": 5.183, "c": 25.474}, "sites": [["Sr", "6b", 0.0009, 0.0018, 0.25], ["Al", "12c", 0.2898, 0.6395, 0.6486], ["O", "6a", 0.6641, 0, 0], ["O", "6b", 0.4215, 0.843, 0.25], ["O", "12c", 0.0128, 0.3732, 0.1837]]}}, "values": {"formation_energy_eV_per_atom": -3.312, "energy_above_hull_meV_per_atom": 11, "cohesive_energy_eV_per_atom": 6.22, "band_gap_eV": 4.64, "gap_is_direct": true, "least_direct_gap_eV": 4.64, "density_g_per_cm3": 3.56, "volume_Å3_per_atom": 13.68, "magnetic_order": "none", "dimensions_of_bonding": 3, "is_polar": false, "nearest_neighbours_Å": {"Al–O": 1.75, "Sr–O": 2.52}, "neighbours": {"Sr": "8 O (6 at 2.52 to 2.72 and 2 at 3.15 Å) [3 more O at 3.65 to 3.75 Å]", "Al": "4 O (2 at 1.75 and 2 at 1.76 Å) [AlO₄ tetrahedron, angles 102 to 116°]", "O1": "2 Al at 1.75 Å (135° apart) and 2 Sr at 2.72 Å", "O2": "2 Al at 1.75 Å (140° apart) and 2 Sr at 2.66 Å", "O3": "2 Al at 1.76 Å (119° apart) and 2 Sr at 2.52 and 3.15 Å"}, "shortest_distances_of_other_pairs_Å": {"Al–Al": 3.03, "Sr–Al": 3.29}, "lowest_mixture_of_other_formulas": [{"formula": "Sr2Al6O11", "space_group": "Pnnm", "share_of_atoms": 0.543, "formation_energy_eV_per_atom": -3.332, "structure_is_from": "the Materials Project"}, {"formula": "Sr3Al4O9", "space_group": "P-1", "share_of_atoms": 0.457, "formation_energy_eV_per_atom": -3.296, "structure_is_by_analogy": true}], "energy_above_that_mixture_meV_per_atom": 4}, "measured": ["Measured on SrAl2O4 (P21): band gap 6.5 eV.", "Measured on SrAl2O4 (P21): formation enthalpy -2325 kJ/mol (298 K, Barin's thermochemical tables).", "Measured on SrAl2O4 (P21): formation enthalpy -2338.9 kJ/mol, or -3.463 eV/atom (298 K).", "Measured on SrAl2O4 (P21): optical gap 6.5 eV (onset of fundamental absorption in VUV spectra).", "Measured on SrAl2O4 (P21): volume 13.71 Å³/atom (diffraction)."], "notes_on_the_results": {"notes": ["Through its 8 O, Sr shares faces with 2 Sr, edges with 4 Al, and corners with 2 Sr and 8 Al. Through its 4 O, Al shares edges with 2 Sr, and corners with 4 Sr and 4 Al (Al–O–Al 119 to 140°).", "The crystal lies 11 meV per atom above another structure of this formula, a measured one (COD 2002284) in space group P2_1. That structure has a formation energy of −3.323 eV per atom and 13.7 Å³ per atom, and is listed with 28 atoms in its primitive cell. On its own mesh of k-points, that structure's gap is 4.9 eV in r²SCAN.", "No moments survive from a start with parallel spins.", "The band gap is direct, at Γ."]}, "run_times": {"relaxation_and_ground_state": ["The learned potential PET-MAD, first guess at the structure, which DFT may not use (42 atoms): 14 s on 4 vCPUs (Intel Xeon).", "r²SCAN single point (42 atoms, 25 k-points, spin-polarised): 44 s on 4 vCPUs (AMD EPYC).", "r²SCAN single point (42 atoms, 128 k-points): 22 s on 16 vCPUs (AMD EPYC).", "r²SCAN relaxation (42 atoms, 25 k-points, 4 steps): 13 s on 16 vCPUs (AMD EPYC).", "r²SCAN single point with band energies (42 atoms, 25 k-points, bands at 24 k-points): 19 s on 16 vCPUs (AMD EPYC).", "r²SCAN single point with band energies (42 atoms, 25 k-points, bands at 3 k-points): 27 s on 4 vCPUs (AMD EPYC).", "Together these used 20 vCPU-minutes."]}}